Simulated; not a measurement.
{"formula": "K3Au3Sb2", "space_group": "R-3m", "property": "point defect", "of": {"defect": "Co on Au's site"}, "method": {"name": "r²SCAN+rVV10 supercell at one k-point, searched from several starting structures in PBEsol, corrected for its size, and set against HSE06's band edges", "program": "VASP 6.6.1, with our DFT code for the band edges and the permittivity, and pydefect 0.10.1 for the correction", "known_error": "Twenty-nine levels of Ti to Cu, nearly all in tetrahedral semiconductors, were 0.2 eV from measured ones on average, but both in gaps of over 3.5 eV were 0.8 too high; formation energies were 0.5 eV off for Schottky and Frenkel pairs, nearly all in halides, and a like calculation of neutral oxygen vacancies was 0.8 eV off."}, "notes": ["Charges from +4 to −2 were calculated, in a supercell of 48 atoms whose images lie 11.8 Å apart. There, at one mean-value k-point, away from Γ, VASP relaxed 41 defect structures with PBEsol, and then, with r²SCAN+rVV10, the best at each charge that the defect held. A relaxation stops, often at its first step in the second functional, once it is predicted to gain under 4 meV more in the first or 8 meV in the second, and that gain is counted. One that runs out of steps may have up to 50 meV left. The size correction (after Kumagai and Oba) uses a static permittivity of 14.5 to 17.2 by axis.", "Where Co has a partly filled d or f shell, its levels are less sure, since r²SCAN misplaces such a shell.", "Only the nearest neighbours are listed, so longer bonds may be left out.", "The remaining notes are on the crystal's structure and ground state.", "Without spin–orbit coupling, a narrow gap in r²SCAN+rVV10 of a compound of Sb, Te, Hg or Tl can be too wide as well as too narrow.", "With spin–orbit coupling a gap in r²SCAN+rVV10 is usually too narrow, so it needn't be nearer the real one than the gap without."], "caution": "Some of these results are doubtful; see the notes after them.", "values": {"host_band_gap_eV": 1.39, "stable_charges": [1, 0], "transition_levels": [{"charges": "+1/0", "above_valence_band_eV": 0.34, "below_conduction_band_eV": 1.05}], "formation_energy_with_fermi_level_at_valence_band_top_eV": {"+1": 0.56, "0": 0.9, "-1": 2.81}, "formation_energy_with_fermi_level_in_mid_gap_eV": 0.9, "growth_for_these_energies": {"favours_the_defect": "most", "chemical_potentials_from_elements_at_0_K_eV": {"Co": 0.0, "Au": -0.29}, "in_equilibrium_with": ["elemental Co", "solid K₂AuSb from the Materials Project", "solid KSb from the Materials Project"]}, "unpaired_electrons": {"+1": 3, "0": 2}, "capture_of_a_carrier": {"charge_before": 1, "captures": "electron", "zero_phonon_line_eV": 1.05, "relaxation_energy_eV": 0.14, "mean_phonon_energy_meV": null, "huang_rhys_factor": null, "classical_barrier_to_nonradiative_capture_eV": null, "emission_peak_if_radiative_eV": 0.91, "emission_width_at_300_K_eV": 0.2}}, "structure": {"cell": {"a": 6.154, "c": 21.542}, "sites": [["K", "3a", 0, 0, 0], ["K", "6c", 0, 0, 0.4204], ["Au", "9d", 0.5, 0, 0.5], ["Sb", "6c", 0, 0, 0.2599]], "relaxed_in": "r²SCAN+rVV10", "starting_structure": "a measured one from the Crystallography Open Database"}, "ground_state": {"method": "r²SCAN+rVV10", "program": "our DFT code", "energy_above_hull_meV_per_atom": 0, "magnetic_order": "none"}, "notes_on_the_results": {"notes": ["Aligned by the mean electrostatic potential, HSE06's valence-band top lies 0.21 eV below r²SCAN+rVV10's, and its conduction-band bottom 0.06 eV above r²SCAN+rVV10's, whose gap is 1.12 eV with the supercell's settings. These values leave out spin–orbit coupling, which narrows the ground state's gap by 0.31 eV. Unless it is said below, a deep level stays put while those edges move, so its depth changes by that edge's shift.", "At a charge of +1, with three unpaired electrons and 85% of the atoms' spin on one Co, it has 2 Sb at 2.55 Å and 4 Au at 2.78 to 2.81 Å, where Au had 2 Sb at 2.68 Å and 4 Au at 3.08 Å. At a charge of 0, with two unpaired electrons and 97% of the atoms' spin on one Co, it has 2 Sb at 2.58 Å and 4 Au at 2.81 to 2.85 Å, where Au had 2 Sb at 2.68 Å and 4 Au at 3.08 Å.", "At a charge of +1 the defect can capture an electron from the conduction-band bottom, which frees 1.05 eV. The atoms then move, by 2.7 amu^½ Å in mass-weighted distance, and give 0.14 eV to phonons, so the emission peaks at 0.91 eV. Of that relaxation, 0.07 eV is the correction for the cell's size, mostly for the ions' polarisation beyond it. The motion and its forces are only those within the cell. They relax too little within the cell for the phonons' energy to be told from noise, but by a classical estimate the band is 0.20 eV wide at half its height at 300 K. As it came, that energy is 10 meV, for a Huang–Rhys factor of 14.8, which is only for information. The two states' parabolas cross 1.4 eV up, which is the classical barrier to capture without light. Any error in HSE06's gap passes into these energies. This isn't the light of a transition within Co's own d or f shells, which wasn't calculated. With so little relaxation the barrier can't be told from noise either. In our tests in GaN, this method's emission peaks were 0.15 to 0.9 eV too low.", "With the Fermi level at the valence-band top, the formation energy is 2.58 eV at a charge of +4 and 5.33 eV at −2. By these runs those charges are never stable, and in a larger cell the defect may not keep them."]}, "run_times": {"this_property": ["Our DFT code, r²SCAN single point, 2 runs (8 atoms): 7 s (50 k-points) and 10 s (196 k-points) on 4 vCPUs (AMD EPYC).", "Our DFT code, r²SCAN single point with band energies, 2 runs (8 atoms, 50 k-points): 9 s (bands at 26 k-points) and 13 s (bands at 48 k-points) on 4 vCPUs (AMD EPYC).", "Our DFT code, HSE06 single point with band energies (8 atoms, 108 k-points, bands at 2 k-points): 86 s on 16 vCPUs (Intel Xeon).", "Our DFT code, r²SCAN single point with band energies (8 atoms, 108 k-points, bands at 4 k-points): 8 s on 4 vCPUs (Intel Xeon).", "Our DFT code, r²SCAN DFPT Γ-point phonons, permittivity and Born charges with their ground state (8 atoms, 108 k-points, 7×7×7 k-mesh for the density and further k-points of its own for the field's response): 2.6 min on 16 vCPUs (Intel Xeon).", "pydefect, finite-size charge corrections, 44 runs: 2 to 3 s each on 4 vCPUs, summing to 94 s.", "Its runs, timed or not, include those on the perfect crystal, and any on an element, but not those behind its hull of competing phases."]}}